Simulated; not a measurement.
{"formula": "C7H7Ag2BrO8S", "space_group": "P-1", "property": "effective masses", "method": {"name": "r²SCAN+rVV10 without spin–orbit coupling or phonons, as the bare bands' conductivity masses, averaged over each edge's carriers at 300 K", "program": "The DFT code and BoltzTraP2 26.3.1"}, "notes": ["A carrier's mass is the harmonic mean over directions.", "The distance to the next band is the least at one k-point, among the states within 0.1 eV of the edge.", "Values are capped at 50 mₑ. A heavier mass is only rough, and the interpolation's noise can make it far too light.", "Coordinates of k are in the reciprocal axes of the conventional cell.", "The remaining notes are on the crystal's structure and ground state.", "r²SCAN+rVV10 puts Cu's and Ag's filled d levels too high, so such a compound's gap is typically 0.8 to 1.5 eV too narrow, and can close."], "caution": "Some of these results are doubtful; see the notes after them.", "values": {"electron_mass_mₑ": 3.1, "electron_masses_by_direction_mₑ": {"at 6° from [101]": 1.6, "at 19° from [10−1]": 3.1, "normal to the ac plane": "over 50"}, "electron_mass_within_layers_mₑ": 2.8, "electron_density_of_states_mass_mₑ": 3.8, "effective_density_of_conduction_states_at_300_K_per_cm3": 1.9e+20, "conduction_bottom_at": "zone-boundary point k = (0.5, 0, 0.5)", "distance_to_the_next_conduction_band_eV": 0.16, "hole_mass_mₑ": 9.8, "hole_masses_by_direction_mₑ": {"at 10° from [10−1]": 4.9, "at 16° from [101]": 10, "normal to the ac plane": "over 50"}, "hole_mass_within_layers_mₑ": 9.5, "hole_density_of_states_mass_mₑ": 14, "effective_density_of_valence_states_at_300_K_per_cm3": 1.4e+21, "valence_top_at": "zone-boundary point k = (0, 0.5, 0)", "distance_to_the_next_valence_band_eV": 0.01}, "structure": {"cell": {"a": 6.47, "b": 9.288, "c": 10.101, "alpha": 82.81, "beta": 74.65, "gamma": 87.8}, "sites": [["Ag", "2i", 0.0335, 0.356, 0.4677], ["Ag", "2i", 0.347, -0.0248, 0.8579], ["H", "2i", 0.0599, 0.5998, 0.0991], ["H", "2i", 0.1849, 0.0574, 0.3782], ["H", "2i", 0.1871, 0.0775, 0.5268], ["H", "2i", 0.2807, 0.8034, 0.6563], ["H", "2i", 0.399, 0.2468, 0.6383], ["H", "2i", 0.4949, 0.8893, 0.611], ["H", "2i", 0.4705, 0.6775, 0.7665], ["C", "2i", 0.1883, 0.5825, 0.1499], ["C", "2i", 0.2536, 0.6962, 0.2054], ["C", "2i", 0.2887, 0.4483, 0.1608], ["C", "2i", 0.3104, 0.4839, 0.6437], ["C", "2i", 0.4207, 0.6789, 0.2711], ["C", "2i", 0.4519, 0.4273, 0.2262], ["C", "2i", 0.4812, 0.459, 0.7172], ["O", "2i", 0.0416, 0.1507, 0.8768], ["O", "2i", 0.0661, 0.9188, 0.3208], ["O", "2i", 0.2294, 0.6088, 0.6312], ["O", "2i", 0.2572, 0.3744, 0.5956], ["O", "2i", 0.235, 0.1235, 0.4317], ["O", "2i", 0.3073, 0.9601, 0.091], ["O", "2i", 0.3395, 0.8988, 0.6542], ["O", "2i", 0.5175, 0.2074, 0.6803], ["S", "2i", 0.134, 0.8689, 0.1841], ["Br", "2i", 0.2013, 0.2926, 0.0845]], "relaxed_in": "r²SCAN+rVV10", "starting_structure": "a measured one from the Crystallography Open Database"}, "ground_state": {"method": "r²SCAN+rVV10", "program": "dft", "energy_above_hull_meV_per_atom": 210, "magnetic_order": "none"}, "notes_on_the_results": {"notes": ["Electrons, whose edge lies at the zone-boundary point k = (0.5, 0, 0.5): 1.55 mₑ at 6° from [101], 3.13 at 19° from [10−1] and 71 normal to the ac plane, with a harmonic mean of 3.07. Within the layers the mass runs from 1.84 mₑ at 18° from a to 5.43 along [11−1], with a harmonic mean of 2.75. Their density-of-states mass, with all bands and valleys, is 3.84 mₑ. At the edge's own wavevector, the next band lies 0.39 eV higher. Among the states within 0.1 eV of the edge, that vertical distance falls to about 0.16 eV.", "The valence band comes within 0.02 eV of its top at the zone-boundary point k = (0.5, 0, 0.5) too.", "Holes, whose edge lies at the zone-boundary point k = (0, 0.5, 0): 4.91 mₑ at 10° from [10−1], 10.5 at 16° from [101] and 130 normal to the ac plane, with a harmonic mean of 9.77. Within the layers the mass runs from 6.93 mₑ at 23° from the normal to the bc plane to 15.1 at 5° from [1−11], with a harmonic mean of 9.51. Their band comes within 0.02 eV of that edge at the zone-boundary point k = (0.5, 0, 0.5), where the gap counts as direct. Their density-of-states mass, with all bands and valleys, is 14.4 mₑ. At the edge's own wavevector, the next band lies 0.17 eV lower. Among the states within 0.1 eV of the edge, that vertical distance falls to about 0.01 eV.", "HSE06 puts a band edge in another valley, so the masses may differ from these.", "The remaining notes are on the crystal's structure and ground state.", "Its volume ends 5% smaller than in the measured structure from which it began. The calculation leaves out thermal and zero-point expansion."], "on_the_method": {"known_error": "We have no test on bands as narrow as its electrons' and holes', whose masses depend strongly on the functional, and whose real carriers often hop as small polarons."}}, "run_times": {"this_property": ["r²SCAN+rVV10 single point with band energies, 6 runs (52 atoms, 16 k-points): from 12 s (bands at 1 k-point) to 1.9 min (bands at 320 k-points) on 16 vCPUs (AMD EPYC), summing to 6.0 min.", "BoltzTraP2, band interpolation and Boltzmann transport (52 atoms, 7 bands, 579 irreducible k-points): 8 s on 4 vCPUs (AMD EPYC).", "Together these used 97 vCPU-minutes."]}}